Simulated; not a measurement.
{"formula": "Li5NIBr", "space_group": "Imm2", "property": "orbital make-up of the electronic states", "method": {"name": "r²SCAN, with Löwdin's projections of the states", "program": "our DFT code", "known_error": "In our tests on 61 crystals, our DFT code and VASP agreed within 0.05 eV on a centre and 1 point on a share nine times in ten, but another choice of orbitals often changes a share by 10 to 60% of itself, and typically moves a centre by 0.1 eV, or by 0.3 for an early metal's d and 0.7 for a metal's p."}, "notes": ["Our DFT code projects the states on free atoms' orbitals, made orthogonal by Löwdin's method, and our own script averages over energy, so counts and shares are approximate.", "A shell's centre is the mean energy of the middle 80% of its filled states, over all its element's atoms, and its marks are the means around their 10% and 90% points. Its count includes its share of the bonds, so a formally empty shell has one too.", "What a shell has below the lowest energy that is counted, as in the 2s bands of N, O and F, is left out, so its count can be short.", "Energies are from the valence-band top, and states are counted down to −12 eV. A shell may have gaps between its marks, so its centre is a mean and needn't be a level. Weight in a distant band can pull a mark far out, and the centre too.", "The shares of the highest filled and the lowest empty state are means over any states that are degenerate with them. Those within 0.3 eV can differ, since a flatter band nearby can outweigh that state.", "These states are calculated without spin–orbit coupling, which would split Br 4p and I 5p.", "The remaining notes are on the crystal's structure and ground state.", "The gap in r²SCAN is typically 20 to 30% too narrow, by our tests."], "caution": "Some of these results are doubtful; see the notes after them.", "structure": {"cell": {"a": 3.992, "b": 6.274, "c": 11.999}, "sites": [["Li", "2a", 0, 0, 0], ["Li", "4d", 0, 0.2836, 0.3874], ["Li", "4d", 0, 0.2986, 0.6194], ["N", "2b", 0, 0.5, 0.5007], ["I", "2b", 0, 0.5, 0.1697], ["Br", "2b", 0, 0.5, 0.8265]], "relaxed_in": "r²SCAN", "starting_structure": "a calculated one from the Open Quantum Materials Database"}, "values": {"filled_shells": {"N 2p": {"electrons_per_atom": 5.0, "centre_eV": -0.24, "lower_mark_eV": -0.5, "upper_mark_eV": -0.1}, "I 5p": {"electrons_per_atom": 5.6, "centre_eV": -3.15, "lower_mark_eV": -4.2, "upper_mark_eV": -2.2}, "Br 4p": {"electrons_per_atom": 5.7, "centre_eV": -3.59, "lower_mark_eV": -4.3, "upper_mark_eV": -2.8}}, "shares_within_0.3_eV_of_the_valence_band_top_percent": {"N 2p": 83, "I 5p": 3, "Br 4p": 1, "the rest": 13}, "shares_within_0.3_eV_of_the_conduction_band_bottom_percent": {"N 2p": 1, "I 5p": 1, "Br 4p": 1, "the rest": 97}, "shares_of_the_highest_filled_state_percent": {"N 2p": 86, "I 5p": 3, "Br 4p": 2, "the rest": 9}, "shares_of_the_lowest_empty_state_percent": {"the rest": 100}}, "ground_state": {"method": "r²SCAN", "program": "our DFT code", "energy_above_hull_meV_per_atom": 8, "magnetic_order": "none"}, "notes_on_the_results": {"notes": ["The rest of the states lies in shells that aren't named, such as most elements' outer s, or in no orbital, as between the atoms. At the conduction-band bottom it is so large that the named shells are a poor description. Most metals' empty p shells aren't projected on, so their neighbours' counts and shares take in part of that weight."]}, "run_times": {"this_property": ["Our DFT code, r²SCAN single point with density of states (8 atoms, 7×7×7 k-mesh, 15×15×15 k-mesh for the density of states): 36 s on 16 vCPUs (Intel Xeon)."]}}